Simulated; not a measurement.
{"formula": "Tm3Au3Sb4", "space_group": "I-43d", "property": "elastic stiffness", "method": {"name": "r²SCAN, from the stresses under strains of about 1% with the atoms relaxed, at 0 K", "program": "our DFT code", "known_error": "In our tests of r²SCAN on semiconductors and insulators without moments, the bulk modulus was typically 6% from the measured one (167 crystals), and the shear modulus 4%, mostly too high (57)."}, "notes": ["The constants are the independent ones, in Voigt's notation.", "The first three moduli are a polycrystal's, as Hill's means of Reuss's and Voigt's bounds, and they give the sound speeds and the Debye temperature. The hydrostatic bulk modulus is a single crystal's, in the limit of zero pressure. The minimum conductivity is Cahill's estimate of what vibrations alone would carry in the same solid fully disordered, at high temperature, and isn't the crystal's.", "An elastically stable crystal can still have unstable vibrations.", "With 4f held in the core, any softening from those electrons' order or their response to a strain is left out. In our tests on 19 such crystals of trivalent lanthanides, eight of them elements, the bulk modulus was typically 4% from the measured one.", "The values leave out spin–orbit coupling.", "The remaining notes are on the crystal's structure and ground state.", "Tm is calculated as trivalent, with its 4f electrons held in the core, so their moment and levels are left out. Its PAW file is pslibrary's, regenerated with an added f projector that was set by agreement with VASP.", "Tm's empty 4f level may really lie below the conduction band, and narrow the gap.", "The ground state's values with spin–orbit coupling are our DFT code's without it, plus the changes that VASP finds in r²SCAN, since our DFT code can't add it with our PAW files that hold 4f electrons in the core."], "caution": "The crystal's structure or ground state is in some doubt; see the notes after the results.", "values": {"bulk_modulus_GPa": 90.3, "shear_modulus_GPa": 43.2, "young_modulus_GPa": 112, "poisson_ratio": 0.29, "elastically_stable": true, "elastic_constants_GPa": {"C11": 147, "C12": 61.8, "C44": 43.5}, "density_g_per_cm3": 11.1, "hydrostatic_bulk_modulus_GPa": 90.3, "bulk_modulus_bounds_GPa": [90.3, 90.3], "shear_modulus_bounds_GPa": [43.2, 43.2], "universal_anisotropy_index": 0.0, "bulk_over_shear_modulus": 2.09, "young_moduli_along_x_y_z_GPa": [111, 111, 111], "linear_compressibilities_along_x_y_z_per_TPa": [3.69, 3.69, 3.69], "longitudinal_sound_speed_km_per_s": 3.64, "transverse_sound_speed_km_per_s": 1.97, "mean_sound_speed_km_per_s": 2.2, "debye_temperature_K": 228, "minimum_lattice_thermal_conductivity_W_per_m_K": 0.51}, "structure": {"cell": {"a": 9.811}, "sites": [["Tm", "12a", 0.375, 0, 0.25], ["Au", "12b", 0.875, 0, 0.25], ["Sb", "16c", 0.0885, 0.0885, 0.0885]], "relaxed_in": "r²SCAN", "starting_structure": "a calculated one from the Materials Project"}, "ground_state": {"method": "r²SCAN", "program": "our DFT code", "energy_above_hull_meV_per_atom": 0, "magnetic_order_without_4f_moments": "none"}, "notes_on_the_results": {"notes": ["The remaining notes are on the crystal's structure and ground state.", "Without spin–orbit coupling, a narrow gap in r²SCAN of a compound of Sb, Te, Hg or Tl can be too wide as well as too narrow."]}, "run_times": {"this_property": ["Our DFT code, r²SCAN relaxation in a fixed cell for the elastic constants, 3 runs (20 atoms, 5×5×5 k-mesh): from 21 s (1 step) to 1.8 min (4 steps) on 16 vCPUs (AMD EPYC), summing to 3.7 min."]}}